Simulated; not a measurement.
{"formula": "Mg2SiSe4", "space_group": "Pnma", "property": "Raman spectrum", "method": {"name": "harmonic modes at Γ, from force constants, Born charges and Raman tensors by perturbation theory in r²SCAN, with Placzek's formula for a powder's areas at 532 nm and 300 K, off resonance", "program": "The DFT code, with our own scripts for the modes, their symmetries and their areas", "known_error": "In our tests on 40 insulators, half of 110 measured Raman lines were met within 1.4%, and nine in ten within 7%; the line of largest area was the one that is measured strongest in 8 of 10 crystals (whose spectra we took from memory), and no efficiency was set against a measured one."}, "notes": ["Strongest means of largest area. Widths aren't calculated, and a narrow line may stand taller.", "Only a few kinds of bond are examined in naming a mode's motion, so it may also stretch others.", "The remaining notes are on the crystal's structure and ground state.", "The gap in r²SCAN is typically 20 to 30% too narrow, by our tests."], "caution": "Some of these results are doubtful; see the notes after them.", "structure": {"cell": {"a": 13.405, "b": 7.831, "c": 6.254}, "sites": [["Mg", "4a", 0, 0, 0], ["Mg", "4c", 0.2318, 0.25, 0.4939], ["Si", "4c", 0.4111, 0.25, 0.9045], ["Se", "4c", 0.0677, 0.25, 0.7431], ["Se", "4c", 0.4076, 0.25, 0.2646], ["Se", "8d", 0.1673, 0.5212, 0.2491]], "relaxed_in": "r²SCAN", "starting_structure": "a calculated one from the Materials Project"}, "values": {"lines_allowed_by_symmetry": 36, "strongest_line_cm-1": 225, "strongest_line_percent_of_area": 29, "strongest_line_efficiency_1e-9_per_cm_per_sr": 490, "total_efficiency_1e-9_per_cm_per_sr": 1700, "lines": [{"frequency_cm-1": 62, "symmetry": "B3g", "area_percent_of_strongest": 2, "kinetic_energy_and_motion": "Se 76%, Mg 20%"}, {"frequency_cm-1": 68, "symmetry": "Ag", "area_percent_of_strongest": 2, "kinetic_energy_and_motion": "Se 81%; shifts SiSe₄ groups"}, {"frequency_cm-1": 84, "symmetry": "B2g", "area_percent_of_strongest": "<1", "kinetic_energy_and_motion": "Se 86%; shifts SiSe₄ groups"}, {"frequency_cm-1": 84, "symmetry": "B1g", "area_percent_of_strongest": "<1", "kinetic_energy_and_motion": "Se 93%"}, {"frequency_cm-1": 87, "symmetry": "Ag", "area_percent_of_strongest": 2, "kinetic_energy_and_motion": "Se 83%; shifts SiSe₄ groups"}, {"frequency_cm-1": 96, "symmetry": "B2g", "area_percent_of_strongest": "<1", "kinetic_energy_and_motion": "Se 83%; shifts SiSe₄ groups"}, {"frequency_cm-1": 98, "symmetry": "B3g", "area_percent_of_strongest": 3, "kinetic_energy_and_motion": "Se 94%; turns SiSe₄ groups"}, {"frequency_cm-1": 101, "symmetry": "B1g", "area_percent_of_strongest": "<1", "kinetic_energy_and_motion": "Se 93%"}, {"frequency_cm-1": 107, "symmetry": "B3g", "area_percent_of_strongest": "<1", "kinetic_energy_and_motion": "Se 92%; turns SiSe₄ groups"}, {"frequency_cm-1": 109, "symmetry": "Ag", "area_percent_of_strongest": 7, "kinetic_energy_and_motion": "Se 96%"}, {"frequency_cm-1": 111, "symmetry": "B2g", "area_percent_of_strongest": "<1", "kinetic_energy_and_motion": "Se 95%; turns SiSe₄ groups"}, {"frequency_cm-1": 114, "symmetry": "B1g", "area_percent_of_strongest": 14, "kinetic_energy_and_motion": "Se 94%; turns SiSe₄ groups"}, {"frequency_cm-1": 119, "symmetry": "Ag", "area_percent_of_strongest": 2, "kinetic_energy_and_motion": "Se 88%"}, {"frequency_cm-1": 125, "symmetry": "B3g", "area_percent_of_strongest": 16, "kinetic_energy_and_motion": "Se 89%; bends SiSe₄ groups"}, {"frequency_cm-1": 134, "symmetry": "B2g", "area_percent_of_strongest": 6, "kinetic_energy_and_motion": "Se 94%; bends SiSe₄ groups"}, {"frequency_cm-1": 134, "symmetry": "B1g", "area_percent_of_strongest": 5, "kinetic_energy_and_motion": "Se 98%; bends SiSe₄ groups"}, {"frequency_cm-1": 143, "symmetry": "Ag", "area_percent_of_strongest": 4, "kinetic_energy_and_motion": "Se 76%, Mg 19%; bends SiSe₄ groups"}, {"frequency_cm-1": 145, "symmetry": "B2g", "area_percent_of_strongest": 11, "kinetic_energy_and_motion": "Se 90%; bends SiSe₄ groups"}, {"frequency_cm-1": 153, "symmetry": "B1g", "area_percent_of_strongest": 13, "kinetic_energy_and_motion": "Se 86%; bends SiSe₄ groups"}, {"frequency_cm-1": 161, "symmetry": "B3g", "area_percent_of_strongest": 11, "kinetic_energy_and_motion": "Se 96%; bends SiSe₄ groups"}, {"frequency_cm-1": 171, "symmetry": "Ag", "area_percent_of_strongest": 22, "kinetic_energy_and_motion": "Se 72%, Mg 23%; bends SiSe₄ groups"}, {"frequency_cm-1": 194, "symmetry": "B3g", "area_percent_of_strongest": 2, "kinetic_energy_and_motion": "Mg 64%, Se 36%; stretches Mg–Se"}, {"frequency_cm-1": 195, "symmetry": "B2g", "area_percent_of_strongest": "<1", "kinetic_energy_and_motion": "Se 92%; bends SiSe₄ groups"}, {"frequency_cm-1": 200, "symmetry": "B1g", "area_percent_of_strongest": 3, "kinetic_energy_and_motion": "Mg 81%, Se 19%; stretches Mg–Se"}, {"frequency_cm-1": 212, "symmetry": "Ag", "area_percent_of_strongest": 18, "kinetic_energy_and_motion": "Mg 64%, Se 35%; stretches Mg–Se"}, {"frequency_cm-1": 215, "symmetry": "B2g", "area_percent_of_strongest": "<1", "kinetic_energy_and_motion": "Mg 63%, Se 37%; stretches Mg–Se"}, {"frequency_cm-1": 224, "symmetry": "B2g", "area_percent_of_strongest": "<1", "kinetic_energy_and_motion": "Se 77%, Mg 23%; stretches Si–Se symmetrically"}, {"frequency_cm-1": 225, "symmetry": "Ag", "area_percent_of_strongest": 100, "kinetic_energy_and_motion": "Se 69%, Mg 31%; stretches Si–Se symmetrically"}, {"frequency_cm-1": 234, "symmetry": "Ag", "area_percent_of_strongest": 87, "kinetic_energy_and_motion": "Se 67%, Mg 32%; stretches Mg–Se"}, {"frequency_cm-1": 279, "symmetry": "B2g", "area_percent_of_strongest": "<1", "kinetic_energy_and_motion": "Mg 86%; stretches Mg–Se"}, {"frequency_cm-1": 391, "symmetry": "B3g", "area_percent_of_strongest": "<1", "kinetic_energy_and_motion": "Si 82%, Se 17%; stretches Si–Se antisymmetrically"}, {"frequency_cm-1": 394, "symmetry": "Ag", "area_percent_of_strongest": 3, "kinetic_energy_and_motion": "Si 83%, Se 17%; stretches Si–Se antisymmetrically"}, {"frequency_cm-1": 398, "symmetry": "B2g", "area_percent_of_strongest": "<1", "kinetic_energy_and_motion": "Si 82%, Se 17%; stretches Si–Se antisymmetrically"}, {"frequency_cm-1": 404, "symmetry": "B1g", "area_percent_of_strongest": 2, "kinetic_energy_and_motion": "Si 80%, Se 17%; stretches Si–Se antisymmetrically"}, {"frequency_cm-1": 437, "symmetry": "Ag", "area_percent_of_strongest": 2, "kinetic_energy_and_motion": "Si 85%; stretches Si–Se antisymmetrically"}, {"frequency_cm-1": 445, "symmetry": "B2g", "area_percent_of_strongest": "<1", "kinetic_energy_and_motion": "Si 85%; stretches Si–Se antisymmetrically"}], "optical_modes_by_where_symmetry_allows_them": {"Raman": "11Ag + 7B1g + 11B2g + 7B3g", "infrared": "13B1u + 9B2u + 13B3u", "neither Raman nor infrared": "10Au"}, "mean_electronic_permittivity": 5.48}, "ground_state": {"method": "r²SCAN", "program": "dft", "energy_above_hull_meV_per_atom": 0, "magnetic_order": "none"}, "notes_on_the_results": {"notes": ["The line at 234 cm⁻¹ is 87% as strong as the strongest, so a small error could make them change places.", "In the vibration at 225 cm⁻¹, with the largest move of an atom taken as 0.1 Å, the first-order changes of length include +0.03 to +0.05 Å for Si–Se (2.25 to 2.29 Å long, and changing most at 2.25) and −0.14 to +0.11 Å for Mg–Se (2.69 to 2.76 Å long, and changing most at 2.76).", "For the three strongest lines, the sites with at least 15% of the kinetic energy are: Se2 (37%), Mg2 (31%) and Se3 (19%) in the Ag line at 225 cm⁻¹; Se3 (41%), Mg2 (32%) and Se1 (25%) in the Ag line at 234 cm⁻¹; Se2 (32%), Se3 (24%), Mg2 (23%) and Se1 (16%) in the Ag line at 171 cm⁻¹. An element's sites are numbered in the structure's order.", "With a least direct gap of only 2.62 eV in r²SCAN, the Raman strengths are rough, and in our test a gap of 1.2 eV gave ZnO the wrong strongest line. They grow fast as a gap narrows, so any error in the gap shows in them, and a laser of 2.33 eV that is near the real gap, or above it, gives other strengths, by resonance.", "A separate calculation of its harmonic spectrum, by frozen waves, found no imaginary mode at its own wavevectors."]}, "run_times": {"this_property": ["r²SCAN DFPT Γ-point phonons, permittivity and Born charges with their ground state (28 atoms, 24 k-points, further k-points of its own for the field's response): 3.7 min on 16 vCPUs (AMD EPYC).", "r²SCAN DFPT Raman tensors and χ⁽²⁾ with their ground state (28 atoms, 24 k-points, 90-point k-mesh for the density and further k-points of its own for the field's response): 5.7 min on 16 vCPUs (AMD EPYC).", "Together these used 2.5 vCPU-hours."]}}